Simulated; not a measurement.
{"formula": "Dy2O3", "space_group": "Ia-3", "property": "point defect", "of": {"defect": "As on O's site"}, "method": {"name": "DD-RSH-CAM supercell at one k-point, with the atoms relaxed from where r²SCAN left them after a search in PBEsol, and corrected for its size, with r²SCAN's changes of energy in a larger supercell of 160 atoms", "program": "VASP 6.6.1, with our DFT code for the band gap and the permittivities, and pydefect 0.10.1 for the correction", "known_error": "This sort of defect wasn't checked systematically, but donors' levels deeper than 0.1 eV were 0.4 eV from measured ones on average, and anion vacancies' 0.2 eV; those tests had no larger supercell and no relaxation in the hybrid. This method failed a later check on impurities of many sorts, though it would have passed without the cases in Ge. It missed 6 of 24 measured levels, and we allowed at most a fifth. With each missed one put at a band edge, it was off by 19% of the gap on average, and a guess of mid-gap by 28%. That leaves out 82 more, which it hadn't settled or hadn't been run for. Of the 17 in hosts other than Ge it missed 3, and was off by 14%, against that guess's 25%."}, "notes": ["In our tests on nine oxides of Zn, Cd or main-group metals, DD-RSH-CAM's gap was always wider than the measured one, by 0.7 eV on average. So this gap may be too wide, and levels may lie nearer one edge or both than is given.", "The remaining notes are on the crystal's structure and ground state.", "Dy is calculated as trivalent, with its 4f electrons held in the core, so their moment and levels are left out. Its PAW file is pslibrary's, regenerated with an added f projector that was set by agreement with VASP.", "The gap in r²SCAN is usually too narrow, but the 4f levels that are left out, above all Pr's and Tb's, can really lie inside a wide gap, and make the real one narrower still."], "caution": "Some of these results are doubtful; see the notes after them.", "structure": {"cell": {"a": 10.598}, "sites": [["Dy", "8a", 0, 0, 0], ["Dy", "24d", 0.2825, 0, 0.25], ["O", "48e", 0.0986, 0.141, 0.6295]], "relaxed_in": "r²SCAN", "starting_structure": "a calculated one from the Materials Project"}, "values": {"host_band_gap_eV": 6.91, "stable_charges": [3, 1, -1], "further_charges_may_be_stable": true, "transition_levels": [{"charges": "+3/+1", "above_valence_band_eV": 3.21, "below_conduction_band_eV": 3.7}, {"charges": "+1/-1", "above_valence_band_eV": 4.44, "below_conduction_band_eV": 2.47}]}, "ground_state": {"method": "r²SCAN", "program": "our DFT code", "energy_above_hull_meV_per_atom": 0, "magnetic_order_without_4f_moments": "none"}, "notes_on_the_results": {"notes": ["Charges from +3 to −1 were calculated, in a supercell of 80 atoms whose images lie 10.6 Å apart. There, at one mean-value k-point, away from Γ, VASP relaxed 40 defect structures with PBEsol, and then, with r²SCAN, the best at each charge that the defect held. A relaxation stops, often at its first step in the second functional, once it is predicted to gain under 4 meV more in the first or 8 meV in the second, and that gain is counted. One that runs out of steps may have up to 50 meV left. The size correction (after Kumagai and Oba) uses a static permittivity of 12.8.", "VASP then relaxed the perfect cell and five of the defect's structures in DD-RSH-CAM, on the same lattice. The perfect cell's atoms moved by up to 0.02 Å, which gained 0.08 eV, and the defect's structures were given the same moves beforehand. The valence-band top is the perfect cell's highest level, moved by r²SCAN's step from its k-point to the true top. The gap of 6.91 eV is DD-RSH-CAM's by our DFT code on r²SCAN's structure, plus the 0.02 eV by which relaxing widened it at the cell's k-point. The 4f electrons of Dy are held in the core, so any band edge, level or trapping that they would bring is left out. DD-RSH-CAM's share of exact exchange falls from 100% at short range to 26% at long range, which is the inverse of the crystal's electronic permittivity, and is half way between at 0.4 Å.", "With r²SCAN, VASP also relaxed the states that are stable or nearly so in a larger supercell, of 160 atoms whose images lie 15.0 Å apart, and corrected them likewise. That changed their energies by +0.10 eV at +3, +0.03 eV at +2, −0.03 eV at +1, −0.06 eV at 0 and −0.06 eV at −1. DD-RSH-CAM wasn't run in that cell, and its energies at those charges are given the same changes.", "As the Fermi level rises through the gap, the defect's charge goes from +3 to +1, then −1. (+3/+1) lies 3.21 eV above the valence-band top and 3.70 eV below the conduction-band bottom. It takes more than one electron at once (negative U), and there the charge +2 lies 0.37 eV higher. (+1/−1) lies 4.44 eV above the valence-band top and 2.47 eV below the conduction-band bottom. It takes more than one electron at once (negative U), and there the charge 0 lies 0.12 eV higher.", "Counting from the valence-band top, the study from r²SCAN's energies, in HSE06's gap of 5.5 eV, has (+3/+1) at 2.00 eV; (+1/−1) at 3.38 eV. That puts (+3/+1) 3.49 eV and (+1/−1) 2.11 eV below HSE06's conduction-band bottom.", "At a charge of −1, it has 4 Dy at 2.53 to 2.91 Å and 2 O at 2.80 to 3.08 Å, where O had 4 Dy at 2.26 to 2.31 Å and 1 O at 2.92 Å, and lies 0.7 Å off the site. At a charge of +1, it has 1 O at 1.88 Å, where O had 4 Dy at 2.26 to 2.31 Å (of which 4 Dy are now 2.62 to 3.80 Å away), and lies 1.4 Å off the site. At a charge of +3, it has 2 O at 1.81 Å, where O had 4 Dy at 2.26 to 2.31 Å (of which 4 Dy are now 2.83 to 4.70 Å away), and lies 2.2 Å off the site.", "The defect's own relaxation in DD-RSH-CAM gained 0.18 eV at +3, 0.14 eV at +2, 0.10 eV at +1, 0.06 eV at 0 and 0.07 eV at −1.", "The following capture's numbers are only for information, and aren't settled, since one of its two states isn't counted as stable. At a charge of −1 the defect can capture a hole from the valence-band top, which frees 4.32 eV. The atoms then move, by 4.0 amu^½ Å in mass-weighted distance, and give 1.05 eV to phonons, so the emission peaks at 3.27 eV. Of that relaxation, 0.33 eV is the correction for the cell's size, mostly for the ions' polarisation beyond it. The motion and its forces are only those within the cell. By the forces that set off that motion, the phonons' mean energy is 50 meV, and so the Huang–Rhys factor is 21. That makes the band 0.54 eV wide at half its height in the cold, and 0.63 eV at 300 K. The two states' parabolas cross 2.5 eV up, which is the classical barrier to capture without light. Any error in DD-RSH-CAM's gap passes into these energies. This capture is at the level (0/−1), 4.32 eV above the valence-band top and 2.59 eV below the conduction-band bottom. That isn't among the levels above, since the state at a charge of 0 misses being stable by 0.12 eV where it comes nearest. In that state, with one unpaired electron and 65% of the atoms' spin on one As and one O, it has 1 O at 2.37 Å and 3 Dy at 2.56 to 2.69 Å, where O had 4 Dy at 2.26 to 2.31 Å (of which 1 Dy is now 3.30 Å away), and lies 1.0 Å off the site.", "No charge more positive than +3 was calculated, though it may reach one, so a level may be missing. At a charge of +3 it has moved so far that it is really an interstitial beside a vacancy. Only the nearest neighbours are listed, so longer bonds may be left out.", "The functionals r²SCAN, HSE06 and DD-RSH-CAM agree that this defect can turn positive (a donor level) or negative (an acceptor level), and that it is stable at a charge of +3, +1 and −1. A level counts here however deep it is, and needn't dope the crystal. Further charges may be stable in each. Of the levels that can be compared, (+3/+1) differs most: r²SCAN, HSE06 and DD-RSH-CAM put it 36%, 38% and 46% of the way up their gaps, and differ by 10% of the gap. These results aren't independent: each hybrid starts from r²SCAN's structures and spins and tries no other charge, and r²SCAN takes HSE06's band edges.", "The remaining notes are on the crystal's structure and ground state.", "Only estimates put some other structures of this formula higher, so one may still be lower. They rest partly on a stored DFT result in VASP's r²SCAN+rVV10, shifted by a fit to the scale of our DFT code's r²SCAN, and partly on a structure that a learned potential relaxed, and DFT didn't."]}, "run_times": {"this_property": ["Our DFT code, r²SCAN DFPT permittivity and Born charges with their ground state (40 atoms, 3×3×3 k-mesh): 87 s on 16 vCPUs (AMD EPYC).", "Our DFT code, RPA@r²SCAN dielectric matrix at one q-point with its ground state (40 atoms, 1 k-point, 2,483 empty bands, 100 eV screening cutoff): 50 s on 16 vCPUs (AMD EPYC).", "Our DFT code, DD-RSH-CAM single point (40 atoms, 2×2×2 k-mesh): 90 s on 16 vCPUs (AMD EPYC).", "Our DFT code, DD-RSH-CAM's screened stand-in single point with band energies (40 atoms, 2×2×2 k-mesh, bands at 2 k-points): 3.1 min on 16 vCPUs (AMD EPYC).", "Our DFT code, r²SCAN single point (40 atoms, 3×3×3 k-mesh): 10 s on 4 vCPUs (AMD EPYC).", "Our DFT code, HSE06 single point with band energies (40 atoms, 2×2×2 k-mesh, bands at 2 k-points): 2.6 min on 16 vCPUs (AMD EPYC).", "Our DFT code, r²SCAN single point with band energies (40 atoms, 32 k-points, bands at 4 k-points): 18 s on 4 vCPUs (AMD EPYC).", "Our DFT code, r²SCAN DFPT Γ-point phonons, permittivity and Born charges with their ground state (40 atoms, 3×3×3 k-mesh): 9.3 min on 16 vCPUs (AMD EPYC).", "pydefect, finite-size charge corrections, 50 runs: 2 to 4 s each on 4 vCPUs (AMD EPYC), summing to 1.8 min.", "Its runs, timed or not, include those on the perfect crystal, and the semilocal search for the defect's structures."]}}